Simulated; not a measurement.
{"formula": "Ca2MgSi2O7", "space_group": "P-42_1m", "property": "relaxed structure and ground state", "method": {"name": "r²SCAN0", "program": "dft", "in_general": "The crystal is relaxed with density functional theory in a plane-wave PAW code, using r²SCAN0, a hybrid of r²SCAN with a quarter of exact exchange, with spin. DFT starts from a learned potential's guess (PET-MAD or PET-OMat) where that lies near the starting structure, and from the starting structure too where the guess goes far. A few collinear magnetic orders are tried wherever a moment survives, and the relaxation keeps the starting symmetry unless such an order lowers it. All this is at 0 K, for perfectly ordered crystals, without zero-point energy, spin–orbit coupling, a Hubbard U or long-range dispersion forces. Here r²SCAN relaxes each crystal first and searches its magnetic orders. r²SCAN0 then relaxes it again on a coarser k-mesh, and its energy is corrected to the usual mesh by the change that r²SCAN shows between the two. In HSE06, where we tested it, that leaves an error of about 2 meV per atom in an insulator, and up to 20 in a metal. Where both functionals give a crystal no moments and a gap of over 0.15 eV, and r²SCAN shows that the coarser mesh displaces its structure, that is corrected in the same way."}, "values": {"volume_Å3_per_atom": 12.55, "density_g_per_cm3": 3.01, "formation_energy_eV_per_atom": -3.27, "band_gap_eV": 7.46, "least_direct_gap_eV": 7.96, "magnetic_order": "none"}, "structure": {"cell": {"a": 7.788, "c": 4.964}, "sites": [["Ca", "4e", 0.1681, 0.6681, 0.4955], ["Mg", "2a", 0, 0, 0], ["Si", "4e", 0.3593, 0.8593, 0.0684], ["O", "2c", 0, 0.5, 0.8156], ["O", "4e", 0.3584, 0.8584, 0.7479], ["O", "8f", 0.0819, 0.1851, 0.7829]], "relaxed_in": "r²SCAN0", "starting_structure": "a calculated one from the Materials Project", "before_relaxation": {"space_group": "P-42_1m", "cell": {"a": 7.908, "c": 5.053}, "sites": [["Ca", "4e", 0.1699, 0.6699, 0.4973], ["Mg", "2a", 0, 0, 0], ["Si", "4e", 0.3591, 0.8591, 0.0693], ["O", "2c", 0, 0.5, 0.8135], ["O", "4e", 0.3573, 0.8573, 0.7495], ["O", "8f", 0.082, 0.1848, 0.7809]]}}, "notes_on_the_results": {"notes": ["Relaxed Ca₂MgSi₂O₇: space group P-42_1m, 24 atoms in the primitive cell, 12.55 Å³ per atom, 3.01 g/cm³", "Neighbours: Ca has 8 O at 2.39 to 2.71 Å. Mg has 4 O at 1.91 Å [MgO₄ tetrahedron]. Si has 4 O (1 at 1.59, 2 at 1.61 and 1 at 1.65 Å) [SiO₄ tetrahedron, angles 102 to 117°]. O1 has 2 Si at 1.65 Å (139° apart) and 2 Ca at 2.44 Å. O2 has 1 Si at 1.59 Å and 3 Ca (1 at 2.44 and 2 at 2.71 Å). O3 has 1 Si at 1.61 Å, 1 Mg at 1.91 Å and 2 Ca at 2.39 and 2.67 Å. The shortest Ca–Si distance is 2.99 Å, Mg–Si 3.02 Å, Si–Si 3.10 Å, Ca–Ca 3.70 Å and Ca–Mg 3.80 Å.", "Formation energy: −3.270 eV per atom, from fcc Ca (space group Fm-3m), hcp Mg (space group P6_3/mmc), Si (space group Fd-3m) and O₂ molecules.", "Magnetism: no moments.", "r²SCAN had relaxed the crystal to 12.70 Å³ per atom.", "Band gap (r²SCAN0): 7.46 eV, indirect, from Z to Γ. The least direct gap is 7.96 eV, at Γ. On this structure r²SCAN's gap is 5.30 eV, and its least direct gap is 5.78 eV."]}, "run_times": {"this_calculation": ["The learned potential PET-MAD, first guess at the structure, which DFT may not use (24 atoms): 12 s on 4 vCPUs (Intel Xeon).", "r²SCAN single point, 4 runs (24 atoms): from 8 s (12 k-points) to 37 s (45 k-points, spin-polarised) on 4 vCPUs, summing to 92 s.", "r²SCAN relaxation (24 atoms, 45 k-points, 5 steps): 13 s on 16 vCPUs (AMD EPYC).", "r²SCAN0 relaxation (24 atoms, 12 k-points, 7 steps): 3.9 min on 16 vCPUs (AMD EPYC).", "r²SCAN single point with band energies (24 atoms, 45 k-points, bands at 43 k-points): 9 s on 16 vCPUs (AMD EPYC).", "r²SCAN single point with band energies (24 atoms, 45 k-points, bands at 13 k-points): 24 s on 4 vCPUs (Intel Xeon).", "r²SCAN0 single point (24 atoms, 16 k-points): 32 s on 16 vCPUs (Intel Xeon).", "Together these used 85 vCPU-minutes."]}}